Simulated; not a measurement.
{"formula": "SrCa2Ag3", "space_group": "P4/mmm", "property": "Bader charges", "method": {"name": "r²SCAN, with Bader's analysis of the density", "program": "our DFT code", "known_error": "In our tests on over 100 crystals, our DFT code's and VASP's mean charges of an element differed by 0.01 e in the median, and by about 0.3 e at most, in perchlorates, where our DFT code's match a calculation with all the electrons."}, "notes": ["A Bader charge is not an oxidation state: in a salt it's usually smaller, and in an alloy it also counts how the atoms share the space.", "Our own script averages the atoms' charges, and gives any maximum of the density on a bond between two like atoms of a non-metal or metalloid to those atoms.", "Electrons between the atoms, as in an electride, count as an atom's unless the density has a maximum there."], "values": {"mean_charges_e": {"Sr": 1.27, "Ca": 1.34, "Ag": -1.32}, "mean_basin_volumes_Å3": {"Sr": 21.3, "Ca": 15.2, "Ag": 35.7}}, "structure": {"cell": {"a": 3.77, "c": 11.182}, "sites": [["Sr", "1a", 0, 0, 0], ["Ca", "2g", 0, 0, 0.3395], ["Ag", "1d", 0.5, 0.5, 0.5], ["Ag", "2h", 0.5, 0.5, 0.1876]], "relaxed_in": "r²SCAN", "starting_structure": "a calculated one from the Alexandria database"}, "ground_state": {"method": "r²SCAN", "program": "our DFT code", "energy_above_hull_meV_per_atom": 43, "magnetic_order": "none"}, "run_times": {"this_property": ["Our DFT code, r²SCAN single point with Bader charges (6 atoms, 588 k-points): 16 s on 4 vCPUs (AMD EPYC)."]}}